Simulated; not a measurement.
{"formula": "LiSr3SbO6", "space_group": "R-3c", "property": "surface energy and band edges", "of": {"face": "(1 0 -1 1)", "termination": "half a plane of LiSr, with O at 0.20 Å beneath it as cut"}, "method": {"name": "r²SCAN on a slab", "program": "dft"}, "notes": ["The cut leaves half of one plane on each side, and a face that ends in a whole plane can have very different values.", "The cut breaks 21.8 Sr–O (2.46 to 2.88 Å), 6.5 Li–O (2.29 Å) and 4.4 Sb–O (2.00 Å) bonds per nm², for the two new faces together.", "The slab is bare and stoichiometric. A learned potential (PET-OMat) chose its cut and starting positions, from which r²SCAN relaxed it, with its middle held.", "The values leave out spin–orbit coupling.", "The remaining notes are on the crystal's structure and ground state.", "The gap in r²SCAN is typically 20 to 30% too narrow, by our tests."], "caution": "Some of these results are doubtful; see the notes after them.", "values": {"surface_energy_J_per_m2": null, "ionisation_energy_eV": null, "electron_affinity_eV": null}, "structure": {"cell": {"a": 9.785, "c": 11.204}, "sites": [["Li", "6a", 0, 0, 0.25], ["Sr", "18e", 0.3517, 0, 0.25], ["Sb", "6b", 0, 0, 0], ["O", "36f", 0.0236, 0.1757, 0.3953]], "relaxed_in": "r²SCAN", "starting_structure": "a calculated one from the Materials Project", "slab": {"atoms": 88, "thickness_A": 13.5, "surface_cell": {"a": 9.37, "b": 9.78, "gamma": 90.0}}}, "ground_state": {"method": "r²SCAN", "program": "dft", "energy_above_hull_meV_per_atom": 0, "magnetic_order": "none"}, "notes_on_the_results": {"notes": ["More than 3.5 Å below the face, neighbouring atoms move 0.5 Å against each other as the slab relaxes, so it may no longer be a piece of this crystal. So its figures are unreliable, and none is given as a value."], "on_the_method": {"known_error": "None applies, since it gives no value."}}, "run_times": {"this_property": ["The learned potential PET-OMat, first guess at the structure, which DFT may not use (22 atoms): 13 s on 4 vCPUs (AMD EPYC).", "The learned potential PET-OMat, screening and relaxations of candidate slabs, 3 runs (at most 128 atoms): from 70 s (1 face) to 7.0 min (12 faces) on 16 vCPUs (Intel Xeon), summing to 12 min.", "r²SCAN relaxation in a fixed cell, 5 runs (cell with vacuum): from 59 s (66 atoms, 6 k-points, 8 steps) to 91 s (110 atoms, 6 k-points, 5 steps) on 16 vCPUs (Intel Xeon), summing to 5.6 min.", "r²SCAN single point, 11 runs: from 20 s (44 atoms, 36 k-points) to 4.2 min (66 atoms, 64 k-points, cell with vacuum) on 16 vCPUs (Intel Xeon), summing to 14 min.", "r²SCAN single point, 3 runs (22 atoms): from 17 s (36 k-points) to 27 s (54 k-points) on 4 vCPUs (Intel Xeon), summing to 66 s.", "r²SCAN single point with band energies, 2 runs (110 atoms, 9 k-points, bands at 17 k-points, cell with vacuum): 2.4 to 3.0 min each on 16 vCPUs (Intel Xeon).", "r²SCAN single point with band energies (22 atoms, 3×3×3 k-mesh, bands at 1 k-point): 11 s on 4 vCPUs (Intel Xeon).", "HSE06 single point with band energies (22 atoms, 3×3×3 k-mesh, bands at 2 k-points): 42 s on 16 vCPUs (Intel Xeon).", "HSE06 single point, 2 runs (66 atoms, 4 k-points, cell with vacuum): 1.8 to 2.0 min each on 16 vCPUs (Intel Xeon).", "Together these used 11 vCPU-hours.", "These runs were for 4 cuts of its faces together."]}}